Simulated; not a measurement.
{"formula": "Sr2SnS3F2", "space_group": "Pnma", "property": "relaxed structure and ground state", "method": {"name": "vdW-DF-cx", "program": "VASP 6.6.1", "in_general": "The crystal is relaxed with density functional theory in VASP, a plane-wave PAW code, using vdW-DF-cx, a nonlocal van der Waals functional, with spin. DFT starts from a learned potential's guess (PET-MAD or PET-OMat) where that lies near the starting structure, and from the starting structure too where the guess goes far. A few collinear magnetic orders are tried wherever a moment survives, and the relaxation keeps the starting symmetry unless such an order lowers it. All this is at 0 K, for perfectly ordered crystals, without zero-point energy, spin–orbit coupling or a Hubbard U. VASP gives the energies, forces and stresses, and our own optimiser moves the atoms and the cell, with the stress corrected for the finite cutoff."}, "structure": {"cell": {"a": 5.905, "b": 18.868, "c": 5.891}, "sites": [["Sr", "8d", 0.2465, 0.0741, -0.0031], ["Sn", "4c", 0.3465, 0.25, 0.5707], ["S", "4c", 0.2602, 0.25, -0.0153], ["S", "8d", 0.2574, 0.6318, -0.012], ["F", "8d", 0.0008, 0.4995, 0.2527]], "relaxed_in": "vdW-DF-cx", "starting_structure": "a measured one from the Crystallography Open Database", "before_relaxation": {"space_group": "Pnma", "cell": {"a": 5.936, "b": 18.842, "c": 5.949}, "sites": [["Sr", "8d", 0.247, 0.0736, 0.002], ["Sn", "4c", 0.335, 0.25, 0.553], ["S", "4c", 0.245, 0.25, 0.001], ["S", "8d", 0.246, 0.6338, 0.006], ["F", "8d", 0.027, 0.503, 0.232]]}}, "values": {"volume_Å3_per_atom": 20.51, "density_g_per_cm3": 4.33, "formation_energy_eV_per_atom": -2.284, "band_gap_eV": 1.99, "least_direct_gap_eV": 1.99, "magnetic_order": "none"}, "measured": ["Measured at an unlisted temperature: a = 5.936 Å, b = 18.842 Å and c = 5.949 Å (Inorganic Chemistry 45, 917, 2006; COD 4343867). The relaxed volume is 1.4% smaller. In the measured cell, the relaxed fractional coordinates put every atom within 0.21 Å of its measured place."], "notes_on_the_results": {"notes": ["Relaxed Sr₂SnS₃F₂: space group Pnma, 32 atoms in the primitive cell, 20.51 Å³ per atom, 4.33 g/cm³", "Neighbours: Sr has 4 F (3 at 2.51 and 1 at 2.52 Å) and 5 S at 3.09 to 3.32 Å [1 more S at 3.89 Å]. Sn has 4 S (2 at 2.36, 1 at 2.46 and 1 at 2.49 Å) [SnS₄, with angles of 99, 103, 109 and 141°]. S1 has 2 Sn at 2.46 and 2.49 Å (94° apart) and 2 Sr at 3.32 Å. S2 has 1 Sn at 2.36 Å and 4 Sr at 3.09 to 3.19 Å. F has 4 Sr (3 at 2.51 and 1 at 2.52 Å). The shortest Sn–Sn distance is 3.63 Å.", "DFT ends in this structure both from the starting structure and from a learned potential's guess.", "Formation energy: −2.284 eV per atom, from fcc Sr (space group Fm-3m), white Sn (space group I4_1/amd; vdW-DF-cx puts this form 56 meV per atom lower than grey Sn), orthorhombic S₈ (space group Fddd) and F₂ molecules.", "Magnetism: no moments survive from a start with parallel spins.", "Band gap (vdW-DF-cx): 1.99 eV, direct, at Γ."]}, "run_times": {"this_calculation": ["The learned potential PET-MAD, first guess at the structure, which DFT may not use (32 atoms): 13 s on 4 vCPUs (Intel Xeon).", "VASP, vdW-DF-cx single point, 3 runs (32 atoms): from 6.4 min (32 k-points) to 36 min (9 k-points, spin-polarised, light settings) on 32 vCPUs (AMD EPYC), summing to 50 min.", "The learned potential PET-OMat, finite-difference Hessian to precondition DFT's relaxation, 2 runs (32 atoms): 12 to 17 s each on 4 vCPUs (AMD EPYC).", "VASP, vdW-DF-cx relaxation, 2 runs (32 atoms, 9 k-points): 17 min (10 steps) and 23 min (4 steps) on 32 vCPUs.", "VASP, vdW-DF-cx single point with band energies (32 atoms, 16 k-points, bands at 52 k-points): 15 min on 32 vCPUs (AMD EPYC).", "Together these used 56 vCPU-hours."]}}